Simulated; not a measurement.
{"formula": "KAg5F6", "space_group": "C2/m", "property": "electric field gradients and quadrupole couplings", "method": {"name": "r²SCAN", "program": "dft", "known_error": "In our tests on 74 crystals, 83 quadrupole couplings of various elements lay typically 10% from the measured ones, and within 25% four times in five, though small ones can be far off."}, "notes": ["The gradients are for atoms at rest. Vzz is the tensor's principal value of largest size. A coupling is the size of eQVzz/h, for the isotope's tabulated quadrupole moment Q (Stone, IAEA, INDC(NDS)-0833, 2021). A site's number counts its element's sites in the structure's order.", "The remaining notes are on the crystal's structure and ground state.", "r²SCAN puts Cu's and Ag's filled d levels too high, so such a compound's gap is typically 1 to 2 eV too narrow, and can close."], "caution": "Some of these results are doubtful; see the notes after them.", "values": {"sites": {"K": {"Vzz_1e21_V_per_m2": 0.8, "asymmetry": 0.91, "Vzz_axis": "towards a neighbouring F", "isotope": "39K", "quadrupole_coupling_size_MHz": 1.17, "highest_NQR_line_MHz": 0.661}, "Ag1": {"Vzz_1e21_V_per_m2": -9.29, "asymmetry": 0.31}, "Ag2": {"Vzz_1e21_V_per_m2": 5.99, "asymmetry": 0.78}, "Ag3": {"Vzz_1e21_V_per_m2": -3.72, "asymmetry": 0.01}, "F1": {"Vzz_1e21_V_per_m2": 2.31, "asymmetry": 0.48}, "F2": {"Vzz_1e21_V_per_m2": 3.11, "asymmetry": 0.85}}}, "structure": {"cell": {"a": 6.324, "b": 9.93, "c": 5.996, "beta": 103.74}, "sites": [["K", "2a", 0, 0, 0], ["Ag", "2d", 0, 0.5, 0.5], ["Ag", "4g", 0, 0.3514, 0], ["Ag", "4h", 0, 0.1848, 0.5], ["F", "4i", 0.2383, 0, 0.7005], ["F", "8j", 0.2514, 0.321, 0.7692]], "relaxed_in": "r²SCAN", "starting_structure": "a calculated one from the Alexandria database"}, "ground_state": {"method": "r²SCAN", "program": "dft", "energy_above_hull_meV_per_atom": 32, "magnetic_order": "none"}, "notes_on_the_results": {"notes": ["Where the asymmetry is near 1, Vzz's sign and axis say little."]}, "run_times": {"this_property": ["r²SCAN single point with electric field gradients (12 atoms, 240 k-points): 26 s on 4 vCPUs (Intel Xeon)."]}}